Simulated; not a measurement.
{"formula": "Y2Co3Si5", "space_group": "C2/c", "property": "relaxed structure and formation energy", "method": {"name": "r²SCAN", "program": "dft", "known_error": "On magnetic metals in our tests, it missed measured formation enthalpies by 0.08 eV per atom and volumes by 2% on average. Its competing phases and elements may have used one too. Put on one zero, their energies agreed within 0.13 meV per atom in nine of ten, but about one magnetic run in fifty ended in another state."}, "notes": ["A learned potential took the relaxation's first steps, and DFT finished it. No distortion of lower symmetry was looked for, except any that an order of spins or orbitals brings, so the crystal may be unstable against one.", "The hull is built from a list of measured and predicted phases of these elements, in the same method. Most of those were relaxed by a learned potential and then loosely by DFT, which in a few left the potential's cell as it was.", "In our tests the cohesive energies of 22 transition metals missed by 0.4 eV per atom on average, and a compound carries its elements' errors in proportion.", "The states at the Fermi level are averaged over about 0.1 eV.", "A label such as Co1 counts that element's sites, in the structure's order.", "The formation energy is relative to hcp Y (ferromagnetic in r²SCAN, unlike the real metal; the moments lower it by about 40 meV per atom), ferromagnetic fcc Co (lower in r²SCAN than its usual form) and diamond Si.", "r²SCAN puts the magnetic metals Cr, Fe and Co too low in energy beside many of their compounds, so one that has been made can seem unstable, most of all where that element is among its competing phases. In our tests, the formation energies of CoSb, Co₂P, Zr₂Co, HfCo₂, FeGe, FeSi and Cr₃Si lay about 0.1 to 0.2 eV per atom above measured ones, but those of Pt's alloys with Cr or Fe (CrPt₃, FePt, FePt₃ and Fe₃Pt) lay about as far below.", "r²SCAN can give a metal moments that are too large, or that the real one lacks, and can choose the wrong order."], "caution": "Some of these results are doubtful; see the notes after them.", "structure": {"cell": {"a": 10.7, "b": 11.362, "c": 5.488, "beta": 118.67}, "sites": [["Y", "8f", 0.2344, 0.135, 0.2364], ["Co", "4e", 0, 0.5045, 0.25], ["Co", "8f", 0.0996, 0.1374, 0.6273], ["Si", "4e", 0, 0.0118, 0.25], ["Si", "4e", 0, 0.2676, 0.25], ["Si", "4e", 0, 0.7163, 0.25], ["Si", "8f", 0.1608, 0.4001, 0.1632]], "relaxed_in": "r²SCAN", "before_relaxation": {"source": "a calculated one from the Materials Project", "space_group": "C2/c", "cell": {"a": 10.706, "b": 11.36, "c": 5.485, "beta": 118.72}, "sites": [["Y", "8f", 0.234, 0.1351, 0.2362], ["Co", "4e", 0, 0.5038, 0.25], ["Co", "8f", 0.0995, 0.1377, 0.6264], ["Si", "4e", 0, 0.0113, 0.25], ["Si", "4e", 0, 0.2693, 0.25], ["Si", "4e", 0, 0.7159, 0.25], ["Si", "8f", 0.1611, 0.4002, 0.1632]]}}, "values": {"formation_energy_eV_per_atom": -0.712, "energy_above_hull_meV_per_atom": 0, "cohesive_energy_eV_per_atom": 5.29, "band_gap_eV": 0.0, "states_at_fermi_level_per_eV_per_atom": 0.33, "unenhanced_sommerfeld_coefficient_mJ_per_K2_per_mol_of_atoms": 0.77, "density_g_per_cm3": 5.62, "volume_Å3_per_atom": 14.63, "magnetic_order": "antiferromagnetic", "kind_of_order_is_decided_in_this_method": false, "net_moment_μB_per_formula_unit": 0.0, "dimensions_of_bonding": 3, "is_polar": false, "nearest_neighbours_Å": {"Co–Si": 2.24, "Y–Si": 2.84}, "neighbours": {"Y": "10 Si at 2.84 to 3.14 Å and 5 Co at 2.94 to 3.17 Å", "Co1": "6 Si at 2.32 to 2.69 Å, 2 Co at 2.75 Å and 2 Y at 3.17 Å", "Co2": "5 Si at 2.24 to 2.34 Å, 4 Y at 2.94 to 3.15 Å and 1 Co at 3.02 Å", "Si1": "4 Co (2 at 2.27 and 2 at 2.31 Å), 3 Si (2 at 2.76 and 1 at 2.91 Å) and 4 Y (2 at 2.90 and 2 at 3.13 Å)", "Si2": "3 Co (2 at 2.34 and 1 at 2.69 Å), 4 Si (2 at 2.50 and 2 at 2.75 Å) and 4 Y (2 at 2.96 and 2 at 3.09 Å) [1 more Si at 2.91 Å]", "Si3": "3 Co (2 at 2.24 and 1 at 2.41 Å), 4 Si (2 at 2.47 and 2 at 2.75 Å) and 4 Y (2 at 2.95 and 2 at 3.14 Å)", "Si4": "3 Co (1 at 2.29, 1 at 2.32 and 1 at 2.35 Å), 2 Si at 2.47 and 2.50 Å and 4 Y at 2.84 to 3.09 Å"}, "shortest_distances_of_other_pairs_Å": {"Y–Y": 3.79}, "lowest_mixture_of_other_formulas": [{"formula": "YCoSi2", "space_group": "P2_1/m", "share_of_atoms": 0.5, "formation_energy_eV_per_atom": -0.752, "structure_is_by_analogy": true}, {"formula": "YCo3Si6", "space_group": "P-3m1", "share_of_atoms": 0.25, "formation_energy_eV_per_atom": -0.557, "structure_is_from": "our own calculations"}, {"formula": "YCo2Si2", "space_group": "I4/mmm", "share_of_atoms": 0.25, "formation_energy_eV_per_atom": -0.76, "structure_is_from": "the Materials Project"}], "energy_above_that_mixture_meV_per_atom": -7}, "notes_on_the_results": {"notes": ["Another structure of this formula, one from the Materials Project in space group Ibam, lies 4 meV per atom above the crystal, which counts as a tie, and has nearly the same volume.", "The relaxed crystal is itself among the listed phases, one from the Materials Project, and the Materials Project or the COD lists a sample in its space group.", "The magnetic order is undecided, since the lowest states are too close to rank with confidence."]}, "run_times": {"relaxation_and_ground_state": ["r²SCAN single point (20 atoms, 36 k-points, spin-polarised): 25 s on 4 vCPUs (AMD EPYC).", "r²SCAN single point, 11 runs: from 8 s (20 atoms, 168 k-points, light settings) to 71 s (40 atoms, 96 k-points, spin-polarised, light settings) on 16 vCPUs (AMD EPYC), summing to 6.7 min.", "r²SCAN relaxation, 2 runs (spin-polarised): 39 s (20 atoms, 144 k-points, 6 steps) and 98 s (40 atoms, 180 k-points, 4 steps) on 16 vCPUs (AMD EPYC).", "r²SCAN single point, 5 runs (spin-polarised, light settings): from 91 s (40 atoms, 84 k-points) to 6.4 min (20 atoms, 168 k-points) on 16 vCPUs (AMD EPYC), summing to 16 min.", "r²SCAN single point with band energies (40 atoms, 180 k-points, bands at 138 k-points, spin-polarised): 2.9 min on 16 vCPUs (AMD EPYC).", "Together these used 7.5 vCPU-hours."]}}